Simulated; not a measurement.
{"material": "Ni(111) on La-ended La₂SiO₅(010) (X1 oxyorthosilicate structure)", "family": "metal films on oxides and halides", "design": {"metal": "Ni(111)", "substrate": "La2SiO5(010):La"}, "interface": "Ni(111) on La-ended La₂SiO₅(010) (X1 oxyorthosilicate structure)", "metal_structure": "fcc", "model": "A clean film on a clean face, at 0 K. It is strained to a common cell with at least six of its atoms to a layer, and never to a smaller one or a multiple of that, even where the two lattices match, so it usually meets the face at many different sites. The work of adhesion is the work to part them, or twice the metal's surface energy if that is less. The contact angle follows from it by the Young–Dupré equation.", "method": "r²SCAN+rVV10 with PAW at 450 eV, in the DFT code. The learned potential PET-MAD searched for the face's reconstruction and the film's placing, and DFT relaxed the lowest that it found, with the ceramic's lower half held and the film's outer layers rigid. There is no dipole correction. Each material's crystal and surface energy, and an insulator's band edges, were calculated once beforehand, and aren't among this design's timed runs.", "check_against_measurements": {"summary": "The work of adhesion was compared with published wetting, mostly read at second hand (Harding 1970, Ogino 1973, Li 1992, Gladkikh 2015, and others). Nearly all is of liquid drops, whose works were divided by 0.78, the median ratio of the liquids' measured tensions to the calculated surface energies. On 46 pairs, changes were 0.73 J/m² off, against 0.84 for predicting none, but changes of substrate alone were no better than predicting none, and Fe, Co and Ni on silica came out about 1 J/m² too low. So the least change is supported only for a change of metal. A single contact angle, fitted to all pairs, does better, at 0.60. Pairs that reacted in the laboratory were left out, though some are allowed here, such as Ti on MgO. The angle was not scored, and the height and the barrier are unchecked. Three pairs that were found later, on Y₂O₃ and BaTiO₃, were missed by 0.4 to 0.6 J/m², and leave those figures nearly as they are. Only 16 of the listed crystals were compared, so the rest are unchecked, as are films of Sb, Bi and compounds.", "properties": {"work of adhesion": {"bar": "missed, with an error in a change of 0.73 J/m² where at most 0.45 was allowed, and 73% of signs right where 80% were needed", "least_change_taken_as_resolved": "0.8 J/m²"}}, "failed": {"a work of adhesion's change between two substrates": "an error in a change of 0.68 J/m², against a bar of 0.45 and 0.60 for predicting no change"}}, "warnings": ["This face's ending names its highest atoms, or an ionic crystal's highest cation, which needn't make up its whole outer plane.", "The pair was screened for reactions by a potential with no spin, which can miss this metal's."], "caution": "Some of these results are doubtful; see the notes after them.", "work_of_adhesion_J_per_m2": 1.22, "work_to_part_J_per_m2": 1.22, "work_to_part_before_sides_relax_J_per_m2": 1.95, "work_to_part_by_PET_MAD_J_per_m2": 0.91, "given_back_as_sides_relax_J_per_m2": {"film": 0.27, "ceramic": 0.45}, "contact_angle_degrees": 120, "metal_surface_energy_J_per_m2": 2.47, "ceramic_surface_energy_mean_of_both_faces_J_per_m2": 1.41, "first_layer_above_highest_ceramic_atom_angstrom": 1.54, "first_layer_to_nearest_ceramic_atom": {"Ni–La": {"least_angstrom": 2.62, "mean_angstrom": 3.27, "film_atoms": 12, "film_atoms_near_the_least": 2, "near_means_within_angstrom": 0.35}, "Ni–O": {"least_angstrom": 1.97, "mean_angstrom": 2.84, "film_atoms": 12, "film_atoms_near_the_least": 5, "near_means_within_angstrom": 0.35}, "Ni–Si": {"least_angstrom": 4.65, "mean_angstrom": 5.41, "film_atoms": 12, "film_atoms_near_the_least": 3, "near_means_within_angstrom": 0.35}}, "in_the_top_angstrom_of_a_cell_of_the_bare_face": "2 La and 4 O", "area_angstrom2": 61.9, "film_principal_strains": [0.0514, -0.0567], "angle_as_laid_between_film_shortest_in_plane_bond_and_face_shortest_repeat_degrees": 0.0, "k_mesh": [4, 3, 1], "electron_barrier_with_HSE06_edges_eV": 2.45, "ceramic_HSE06_gap_on_its_mesh_eV": 6.28, "barrier_range_over_the_middle_atoms_eV": 0.74, "barrier_definition": "The bulk's HSE06 conduction edge, lined up on the electrostatic potential at the slab's middle atoms, less the slab's r²SCAN+rVV10 Fermi level. The range is the span of those atoms' line-ups. That span is between single sites of a thin, relaxed slab, and isn't the mean's error. In 173 test designs the innermost atoms alone moved the mean by at most about 0.25 eV.", "bulk_HSE06_and_r2SCAN_edges_seconds_on_16_CPUs": 377, "crystals": ["La₂SiO₅ is indexed in P21/c, with a = 9.288 Å, b = 7.463 Å, c = 7.031 Å, β = 108.5°, as DFT relaxed it. It started from the Materials Project's entry mp-5152, which PET-MAD relaxed first."], "structure_relaxed_by_PET_MAD": {"cell_angstrom": [[7.031, 0.0, 0.0], [2.953, 8.806, 0.0], [0.0, 0.0, 33.513]], "elements": ["La", "O", "O", "La", "O", "O", "La", "O", "O", "La", "Si", "O", "O", "O", "O", "Si", "La", "O", "O", "La", "O", "O", "La", "O", "O", "La", "Si", "O", "O", "O", "O", "Si", "La", "O", "O", "La", "O", "O", "La", "O", "O", "La", "Si", "O", "O", "O", "O", "Si", "La", "O", "O", "La", "O", "O", "La", "O", "O", "La", "Si", "O", "O", "O", "O", "Si", "Ni", "Ni", "Ni", "Ni", "Ni", "Ni", "Ni", "Ni", "Ni", "Ni", "Ni", "Ni", "Ni", "Ni", "Ni", "Ni", "Ni", "Ni", "Ni", "Ni", "Ni", "Ni", "Ni", "Ni", "Ni", "Ni", "Ni", "Ni", "Ni", "Ni", "Ni", "Ni", "Ni", "Ni", "Ni", "Ni", "Ni", "Ni", "Ni", "Ni", "Ni", "Ni", "Ni", "Ni", "Ni", "Ni", "Ni", "Ni"], "positions_angstrom": [[3.402, 4.743, 19.806], [5.631, 5.584, 19.86], [1.154, 3.856, 20.573], [5.408, 7.948, 19.632], [4.17, 0.601, 18.703], [3.082, 7.264, 19.86], [8.893, 7.712, 17.972], [4.59, 3.276, 18.106], [2.049, 5.31, 17.952], [6.916, 4.37, 18.373], [4.446, 1.732, 17.596], [6.705, 6.798, 17.574], [4.31, 7.807, 17.3], [5.791, 1.232, 16.798], [3.256, 1.792, 16.448], [5.514, 7.02, 16.466], [3.016, 4.225, 16.082], [7.785, 3.373, 16.146], [5.137, 5.508, 15.994], [1.01, 0.974, 15.753], [9.284, 7.957, 15.138], [5.866, 7.968, 15.207], [4.508, 0.969, 14.359], [1.841, 5.44, 14.263], [4.336, 3.354, 14.222], [6.55, 4.313, 14.307], [9.07, 7.012, 13.848], [6.715, 1.803, 13.784], [2.144, 1.175, 13.529], [7.821, 7.588, 12.969], [3.276, 6.981, 12.774], [0.895, 1.774, 12.667], [3.38, 4.519, 12.341], [5.646, 5.406, 12.32], [8.11, 3.354, 12.268], [5.482, 7.832, 12.122], [4.041, 0.889, 11.376], [0.614, 0.857, 11.379], [9.002, 7.651, 10.564], [4.752, 3.325, 10.448], [2.148, 5.282, 10.501], [6.888, 4.609, 10.467], [4.402, 1.766, 10.079], [6.78, 7.083, 9.864], [4.339, 7.59, 10.015], [5.58, 0.983, 9.232], [3.207, 1.915, 8.947], [5.432, 7.104, 8.93], [3.194, 4.381, 8.369], [7.787, 3.578, 8.479], [5.388, 5.584, 8.367], [0.941, 1.282, 8.968], [2.572, 6.842, 8.183], [5.32, 8.224, 7.728], [4.588, 0.858, 6.802], [2.102, 5.086, 6.354], [4.977, 3.192, 6.811], [6.723, 4.484, 6.644], [2.289, 6.706, 6.583], [7.289, 0.803, 6.786], [2.617, 0.568, 5.5], [7.977, 7.459, 6.141], [3.69, 7.233, 5.8], [4.414, 8.622, 6.276], [12.206, 11.801, 21.974], [10.92, 9.661, 22.048], [9.675, 7.46, 21.696], [11.202, 14.064, 21.952], [9.854, 11.884, 21.831], [8.583, 9.652, 22.007], [7.328, 7.5, 22.053], [8.837, 14.162, 21.781], [14.565, 11.807, 22.102], [13.277, 9.66, 22.099], [11.987, 7.502, 22.251], [13.589, 14.057, 22.298], [13.311, 12.672, 24.087], [12.015, 10.534, 24.026], [10.664, 8.347, 24.024], [12.27, 14.982, 23.982], [10.98, 12.736, 24.012], [9.668, 10.594, 23.968], [8.367, 8.349, 24.005], [9.939, 14.912, 23.955], [8.646, 12.792, 23.937], [7.344, 10.515, 24.068], [13.066, 8.345, 24.101], [14.654, 14.944, 24.13], [14.464, 13.57, 26.012], [13.139, 11.368, 26.012], [11.815, 9.167, 26.012], [10.491, 6.965, 26.012], [12.12, 13.57, 26.012], [10.796, 11.368, 26.012], [9.472, 9.167, 26.012], [8.147, 6.965, 26.012], [9.776, 13.57, 26.012], [8.452, 11.368, 26.012], [7.128, 9.167, 26.012], [5.804, 6.965, 26.012], [12.018, 12.102, 28.013], [10.694, 9.9, 28.013], [9.37, 7.699, 28.013], [10.998, 14.303, 28.013], [9.674, 12.102, 28.013], [8.35, 9.9, 28.013], [7.026, 7.699, 28.013], [8.655, 14.303, 28.013], [14.362, 12.102, 28.013], [13.038, 9.9, 28.013], [11.714, 7.699, 28.013], [13.342, 14.303, 28.013]]}, "structure_relaxed_by_DFT": {"cell_angstrom": [[7.031, 0.0, 0.0], [2.953, 8.806, 0.0], [0.0, 0.0, 33.513]], "elements": ["La", "O", "O", "La", "O", "O", "La", "O", "O", "La", "Si", "O", "O", "O", "O", "Si", "La", "O", "O", "La", "O", "O", "La", "O", "O", "La", "Si", "O", "O", "O", "O", "Si", "La", "O", "O", "La", "O", "O", "La", "O", "O", "La", "Si", "O", "O", "O", "O", "Si", "La", "O", "O", "La", "O", "O", "La", "O", "O", "La", "Si", "O", "O", "O", "O", "Si", "Ni", "Ni", "Ni", "Ni", "Ni", "Ni", "Ni", "Ni", "Ni", "Ni", "Ni", "Ni", "Ni", "Ni", "Ni", "Ni", "Ni", "Ni", "Ni", "Ni", "Ni", "Ni", "Ni", "Ni", "Ni", "Ni", "Ni", "Ni", "Ni", "Ni", "Ni", "Ni", "Ni", "Ni", "Ni", "Ni", "Ni", "Ni", "Ni", "Ni", "Ni", "Ni", "Ni", "Ni", "Ni", "Ni", "Ni", "Ni"], "positions_angstrom": [[3.376, 4.752, 19.743], [5.604, 5.572, 19.791], [1.12, 3.9, 20.458], [5.401, 7.895, 19.559], [4.168, 0.565, 18.665], [3.086, 7.252, 19.759], [8.885, 7.685, 17.878], [4.565, 3.262, 18.078], [2.045, 5.296, 17.886], [6.908, 4.352, 18.331], [4.448, 1.71, 17.576], [6.699, 6.771, 17.509], [4.317, 7.808, 17.234], [5.808, 1.235, 16.784], [3.262, 1.758, 16.419], [5.512, 7.005, 16.398], [3.026, 4.189, 16.059], [7.793, 3.346, 16.129], [5.121, 5.488, 15.95], [1.009, 0.965, 15.729], [9.248, 7.953, 15.134], [5.862, 7.938, 15.126], [4.513, 0.958, 14.342], [1.832, 5.427, 14.255], [4.336, 3.344, 14.185], [6.554, 4.303, 14.292], [9.062, 7.001, 13.841], [6.713, 1.8, 13.777], [2.146, 1.171, 13.52], [7.827, 7.578, 12.937], [3.283, 6.977, 12.78], [0.895, 1.774, 12.667], [3.38, 4.519, 12.341], [5.646, 5.406, 12.32], [8.11, 3.354, 12.268], [5.482, 7.832, 12.122], [4.041, 0.889, 11.376], [0.614, 0.857, 11.379], [9.002, 7.651, 10.564], [4.752, 3.325, 10.448], [2.148, 5.282, 10.501], [6.888, 4.609, 10.467], [4.402, 1.766, 10.079], [6.78, 7.083, 9.864], [4.339, 7.59, 10.015], [5.58, 0.983, 9.232], [3.207, 1.915, 8.947], [5.432, 7.104, 8.93], [3.194, 4.381, 8.369], [7.787, 3.578, 8.479], [5.388, 5.584, 8.367], [0.941, 1.282, 8.968], [2.572, 6.842, 8.183], [5.32, 8.224, 7.728], [4.588, 0.858, 6.802], [2.102, 5.086, 6.354], [4.977, 3.192, 6.811], [6.723, 4.484, 6.644], [2.289, 6.706, 6.583], [7.289, 0.803, 6.786], [2.617, 0.568, 5.5], [7.977, 7.459, 6.141], [3.69, 7.233, 5.8], [4.414, 8.622, 6.276], [12.163, 11.865, 21.976], [10.877, 9.696, 22.055], [9.611, 7.49, 21.644], [11.161, 14.101, 21.939], [9.824, 11.924, 21.836], [8.54, 9.693, 22.004], [7.267, 7.527, 22.08], [8.795, 14.191, 21.774], [14.527, 11.856, 22.092], [13.227, 9.698, 22.081], [11.92, 7.533, 22.24], [13.546, 14.099, 22.296], [13.307, 12.68, 24.085], [12.008, 10.542, 24.027], [10.67, 8.36, 24.049], [12.276, 14.981, 24.008], [10.965, 12.742, 24.013], [9.659, 10.586, 23.974], [8.368, 8.364, 24.016], [9.945, 14.926, 23.974], [8.634, 12.788, 23.954], [7.327, 10.523, 24.073], [13.059, 8.353, 24.097], [14.654, 14.961, 24.128], [14.484, 13.555, 26.036], [13.16, 11.354, 26.036], [11.835, 9.152, 26.036], [10.511, 6.951, 26.036], [12.14, 13.555, 26.036], [10.816, 11.354, 26.036], [9.492, 9.152, 26.036], [8.168, 6.951, 26.036], [9.796, 13.555, 26.036], [8.472, 11.354, 26.036], [7.148, 9.152, 26.036], [5.824, 6.951, 26.036], [12.038, 12.088, 28.037], [10.714, 9.886, 28.037], [9.39, 7.684, 28.037], [11.019, 14.289, 28.037], [9.694, 12.088, 28.037], [8.37, 9.886, 28.037], [7.046, 7.684, 28.037], [8.675, 14.289, 28.037], [14.382, 12.088, 28.037], [13.058, 9.886, 28.037], [11.734, 7.684, 28.037], [13.362, 14.289, 28.037]]}, "notes_on_the_results": {"warnings": ["The ceramic's top, from which the height is taken, is at its highest O, and 0.68 Å above the bare face's. Of the atoms in its outer 1 Å, 1 of 4 O has risen by 0.70 Å, 1 of 2 La has risen by 0.11 Å and 1 of 4 O has sunk by 0.11 Å. The rest have kept their heights within 0.1 Å."]}, "run_times": ["search of a film's placings with PET-MAD (112 atoms): 110 s on 16 vCPUs (AMD EPYC).", "r²SCAN+rVV10 relaxation of a slab (112 atoms): 841 s on 60 vCPUs (AMD EPYC).", "r²SCAN+rVV10 relaxation of a slab, 4 runs (48 to 64 atoms): 70 to 995 s each on 16 vCPUs (AMD EPYC, Intel Xeon).", "r²SCAN+rVV10 levels of a slab (112 atoms): 206 s on 60 vCPUs (AMD EPYC)."]}